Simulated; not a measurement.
{"formula": "Zr3Cu2Zn", "space_group": "Fd-3m", "property": "orbital make-up of the electronic states", "method": {"name": "r²SCAN, with Löwdin's projections of the states", "program": "our DFT code", "known_error": "In our tests on 61 crystals, our DFT code and VASP agreed within 0.05 eV on a centre and 1 point on a share nine times in ten, but another choice of orbitals often changes a share by 10 to 60% of itself, and typically moves a centre by 0.1 eV, or by 0.3 for an early metal's d and 0.7 for a metal's p."}, "notes": ["Our DFT code projects the states on free atoms' orbitals, made orthogonal by Löwdin's method, and our own script averages over energy, so counts and shares are approximate.", "A shell's centre is the mean energy of the middle 80% of its filled states, over all its element's atoms, and its marks are the means around their 10% and 90% points. Its count includes its share of the bonds, so a formally empty shell has one too.", "In our tests against measurement (in arXiv:1505.05245 and arXiv:2007.11150), r²SCAN put the d states of Zn and Cd 1.6 to 3.2 eV too high.", "Energies are from the Fermi level, and states are counted down to −12 eV, or −17 for Zr 4d and Zn 3d. A shell may have gaps between its marks, so its centre is a mean and needn't be a level. Weight in a distant band can pull a mark far out, and the centre too.", "Densities of states are of both spins, and are converged to about 5%, except beside narrow peaks and in dips. Those at the Fermi level are averaged over about 0.1 eV, so beside a steep edge they take in its tail.", "The rest of the states lies in shells that aren't named, such as most elements' outer s, or in no orbital, as between the atoms. Most metals' empty p shells aren't projected on, so their neighbours' counts and shares take in part of that weight."], "values": {"filled_shells": {"Zr 4d": {"electrons_per_atom": 3.2, "centre_eV": -1.53, "lower_mark_eV": -3.9, "upper_mark_eV": -0.2}, "Cu 3d": {"electrons_per_atom": 9.7, "centre_eV": -3.29, "lower_mark_eV": -4.1, "upper_mark_eV": -2.4}, "Zn 3d": {"electrons_per_atom": 9.9, "centre_eV": -7.26, "lower_mark_eV": -7.4, "upper_mark_eV": -7.0}}, "states_at_the_fermi_level_per_eV_per_atom": 1.02, "mean_states_per_eV_per_atom_in_ranges_from_the_fermi_level": {"−1.5 to 0 eV": 0.82, "−0.3 to 0 eV": 1.16, "0 to 0.3 eV": 0.84, "0 to 1.5 eV": 0.84}, "shares_at_the_fermi_level_percent": {"Zr 4d": 73, "Cu 3d": 7, "the rest": 20}, "states_at_the_fermi_level_per_eV_per_atom_of_its_element": {"Zr 4d": 1.47, "Cu 3d": 0.21, "Zn 3d": 0.019}}, "structure": {"origin_choice": 2, "cell": {"a": 11.858}, "sites": [["Zr", "48f", 0.4272, 0.125, 0.125], ["Cu", "32e", 0.205, 0.205, 0.205], ["Zn", "16c", 0, 0, 0]], "relaxed_in": "r²SCAN", "starting_structure": "a calculated one from the Materials Project"}, "ground_state": {"method": "r²SCAN", "program": "our DFT code", "energy_above_hull_meV_per_atom": 57, "magnetic_order": "none"}, "notes_on_the_results": {"notes": ["Within 1.5 eV of the Fermi level the density of states, per eV and atom and averaged over about 0.1 eV, is highest (1.23) at −0.15 eV. It stays above half of that from −1.08 to +1.48 eV. Within 1.5 eV of the Fermi level it is lowest (0.32) at −1.20 eV."]}, "run_times": {"this_property": ["Our DFT code, r²SCAN single point with density of states (24 atoms, 5×5×5 k-mesh, 10×10×10 k-mesh for the density of states): 36 s on 16 vCPUs (AMD EPYC)."]}}